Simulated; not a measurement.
{"formula": "Ru3Sn7", "space_group": "Im-3m", "property": "formation and cohesive energy", "units": {"formation energy": "eV per atom", "cohesive energy": "eV per atom"}, "notes": ["The measured volume is a single paper's, mostly at room temperature, and other papers' can differ from it by 1 or 2%.", "These energies are for 0 K, without zero-point motion, and without spin–orbit coupling unless their method names it.", "The starting structure is a measured one from the Crystallography Open Database, with 20 atoms in the primitive cell.", "A method without structure_from relaxed the crystal itself. Its time sums all of its runs on this crystal, with any search of magnetic orders. A method with structure_from starts from that ground state, whose runs its time leaves out, and so does one with relaxed_again_from, which then relaxes the crystal by its own method. Runs on elements and free atoms, which many crystals share, are mostly left out too. Machines differ, so like runs' times can differ severalfold. K-points are counted before symmetry."], "notes_on_several_methods": [{"methods": ["r²SCAN", "r²SCAN+D3", "r²SCAN+D4", "r²SCAN, corrected for spin–orbit coupling"], "note": "r²SCAN puts grey tin, the reference for Sn, too far below white tin, so a metal's formation energy can be about 0.1 eV too high for each Sn atom."}], "calculated": {"learned potentials": [{"method": "MACE-MPA-0 (a learned potential that was trained on PBE), at its own relaxed structure and not DFT's", "program": "UPET 0.3.1; MACE 0.3.16; ASE 3.30", "values": {"formation energy": -0.212}, "vCPU_hours": 0.19, "longest_run": "The learned potentials MACE-MPA-0, PET-MAD, PET-OMat and PET-OMATPES, relaxation in each (20 atoms): 26 s on 4 vCPUs (Intel Xeon)", "time_is_shared_with": ["PET-MAD", "PET-OMATPES", "PET-OMat"]}, {"method": "PET-MAD (a learned potential that was trained on r²SCAN), at its own relaxed structure and not DFT's", "program": "UPET 0.3.1; MACE 0.3.16; ASE 3.30", "values": {"formation energy": -0.164}, "vCPU_hours": 0.19, "longest_run": "The learned potentials MACE-MPA-0, PET-MAD, PET-OMat and PET-OMATPES, relaxation in each (20 atoms): 26 s on 4 vCPUs (Intel Xeon)", "time_is_shared_with": ["PET-OMATPES", "PET-OMat", "MACE-MPA-0"]}, {"method": "PET-OMat (a learned potential that was trained on PBE), at its own relaxed structure and not DFT's", "program": "UPET 0.3.1; MACE 0.3.16; ASE 3.30", "values": {"formation energy": -0.189}, "vCPU_hours": 0.19, "longest_run": "The learned potentials MACE-MPA-0, PET-MAD, PET-OMat and PET-OMATPES, relaxation in each (20 atoms): 26 s on 4 vCPUs (Intel Xeon)", "time_is_shared_with": ["PET-MAD", "PET-OMATPES", "MACE-MPA-0"]}, {"method": "PET-OMATPES (a learned potential that was trained on r²SCAN), at its own relaxed structure and not DFT's", "program": "UPET 0.3.1; MACE 0.3.16; ASE 3.30", "values": {"formation energy": -0.155}, "vCPU_hours": 0.19, "longest_run": "The learned potentials MACE-MPA-0, PET-MAD, PET-OMat and PET-OMATPES, relaxation in each (20 atoms): 26 s on 4 vCPUs (Intel Xeon)", "time_is_shared_with": ["PET-MAD", "PET-OMat", "MACE-MPA-0"]}], "the local density approximation": [{"method": "LDA", "program": "our DFT code", "notes": ["Its PAW files were made for PBE, and in tests two programs' LDA formation energies typically differed by 0.01 eV per atom, and by 0.02 in oxides."], "values": {"formation energy": -0.233}, "volume_above_measured_percent": -2.6, "vCPU_hours": 0.25, "longest_run": "Our DFT code, LDA single point with band energies (20 atoms, 5×5×5 k-mesh, bands at 29 k-points): 29 s on 4 vCPUs (Intel Xeon)"}], "GGAs": [{"method": "AM05", "program": "VASP 6.6.1", "values": {"formation energy": -0.238}, "volume_above_measured_percent": -0.8}, {"method": "BLYP", "program": "our DFT code", "values": {"formation energy": 0.005}, "volume_above_measured_percent": 10.9, "vCPU_hours": 0.27, "longest_run": "Our DFT code, BLYP single point (20 atoms, 6×6×6 k-mesh): 30 s on 4 vCPUs (Intel Xeon)"}, {"method": "PBE", "program": "VASP 6.6.1", "values": {"formation energy": -0.181}, "volume_above_measured_percent": 3.9}, {"method": "PBE", "program": "our DFT code", "values": {"formation energy": -0.182}, "volume_above_measured_percent": 3.9, "vCPU_hours": 0.23, "longest_run": "Our DFT code, PBE single point with band energies (20 atoms, 5×5×5 k-mesh, bands at 29 k-points): 30 s on 4 vCPUs (Intel Xeon)"}, {"method": "PBEsol", "program": "our DFT code", "values": {"formation energy": -0.233}, "volume_above_measured_percent": -0.4, "vCPU_hours": 0.2, "longest_run": "Our DFT code, PBEsol single point with band energies (20 atoms, 5×5×5 k-mesh, bands at 29 k-points): 26 s on 4 vCPUs (Intel Xeon)"}, {"method": "PBEsol", "program": "VASP 6.6.1", "values": {"formation energy": -0.229}, "volume_above_measured_percent": -0.4}, {"method": "revPBE", "program": "our DFT code", "values": {"formation energy": -0.156}, "volume_above_measured_percent": 5.5, "vCPU_hours": 0.23, "longest_run": "Our DFT code, revPBE single point with band energies (20 atoms, 5×5×5 k-mesh, bands at 29 k-points): 31 s on 4 vCPUs (Intel Xeon)"}, {"method": "RPBE", "program": "our DFT code", "values": {"formation energy": -0.145}, "volume_above_measured_percent": 6.1, "vCPU_hours": 0.21, "longest_run": "Our DFT code, RPBE single point with band energies (20 atoms, 5×5×5 k-mesh, bands at 29 k-points): 27 s on 4 vCPUs (Intel Xeon)"}], "GGAs with dispersion forces": [{"method": "BEEF-vdW", "program": "VASP 6.6.1", "values": {"formation energy": -0.15}, "volume_above_measured_percent": 5.6}, {"method": "optB86b-vdW", "program": "VASP 6.6.1", "values": {"formation energy": -0.196}, "volume_above_measured_percent": 1.8}, {"method": "optB88-vdW", "program": "VASP 6.6.1", "values": {"formation energy": -0.158}, "volume_above_measured_percent": 4.1}, {"method": "PBE+D3", "program": "our DFT code", "values": {"formation energy": -0.23}, "volume_above_measured_percent": 0.5, "vCPU_hours": 0.27, "longest_run": "Our DFT code, PBE+D3 single point with band energies (20 atoms, 5×5×5 k-mesh, bands at 29 k-points): 32 s on 4 vCPUs (Intel Xeon)"}, {"method": "rev-vdW-DF2", "program": "VASP 6.6.1", "values": {"formation energy": -0.192}, "volume_above_measured_percent": 2.2}, {"method": "revPBE+D3", "program": "our DFT code", "values": {"formation energy": -0.238}, "volume_above_measured_percent": -0.9, "vCPU_hours": 0.22, "longest_run": "Our DFT code, revPBE+D3 single point with band energies (20 atoms, 5×5×5 k-mesh, bands at 29 k-points): 33 s on 4 vCPUs (Intel Xeon)"}, {"method": "rVV10", "program": "VASP 6.6.1", "values": {"formation energy": -0.132}, "volume_above_measured_percent": 7.1}, {"method": "vdW-DF-cx", "program": "VASP 6.6.1", "values": {"formation energy": -0.207}, "volume_above_measured_percent": 0.2}, {"method": "vdW-DF2", "program": "VASP 6.6.1", "values": {"formation energy": 0.027}, "volume_above_measured_percent": 15.6}, {"method": "vdW-DF3-opt2", "program": "VASP 6.6.1", "values": {"formation energy": -0.187}, "volume_above_measured_percent": 1.9}, {"method": "BEEF-vdW, with its ensemble's spread", "program": "VASP 6.6.1", "relaxed_again_from": "r²SCAN", "uncertainty_of_the_calculation": {"formation energy": 0.13}, "values": {"formation energy": -0.15}}], "meta-GGAs": [{"method": "LAK", "program": "VASP 6.6.1", "values": {"formation energy": -0.045}, "volume_above_measured_percent": 6.3}, {"method": "MS2", "program": "VASP 6.6.1", "values": {"formation energy": -0.263}, "volume_above_measured_percent": -0.5}, {"method": "OFR2", "program": "VASP 6.6.1", "notes": ["In our tests this functional took one or more elements, which it isn't run on, to energies that seem too low by over 0.1 eV per atom. A compound could do the same."], "values": {"formation energy": -0.188}, "volume_above_measured_percent": 0.0}, {"method": "r²SCAN", "program": "our DFT code", "values": {"formation energy": -0.166, "cohesive energy": 4.34}, "volume_above_measured_percent": 1.4, "vCPU_hours": 0.25, "longest_run": "Our DFT code, r²SCAN single point (20 atoms, 5×5×5 k-mesh, spin-polarised, light settings): 16 s on 4 vCPUs (AMD EPYC)"}, {"method": "r²SCAN", "program": "VASP 6.6.1", "values": {"formation energy": -0.163, "cohesive energy": 4.3}, "volume_above_measured_percent": 1.6}, {"method": "r²SCAN", "program": "ABINIT 10.8.3", "values": {"formation energy": -0.167}, "volume_above_measured_percent": 1.7}, {"method": "r²SCAN+D3", "program": "our DFT code", "values": {"formation energy": -0.204}, "volume_above_measured_percent": -0.1, "vCPU_hours": 0.48, "longest_run": "Our DFT code, r²SCAN+D3 single point (20 atoms, 5×5×5 k-mesh, spin-polarised, light settings): 30 s on 4 vCPUs (Intel Xeon)"}, {"method": "r²SCAN+D4", "program": "our DFT code", "values": {"formation energy": -0.197}, "volume_above_measured_percent": 0.5, "vCPU_hours": 0.38, "longest_run": "Our DFT code, r²SCAN+D4 single point (20 atoms, 5×5×5 k-mesh, spin-polarised, light settings): 37 s on 4 vCPUs (Intel Xeon)"}, {"method": "r²SCAN+rVV10", "program": "our DFT code", "values": {"formation energy": -0.207, "cohesive energy": 4.64}, "volume_above_measured_percent": 0.2, "vCPU_hours": 0.62, "longest_run": "Our DFT code, r²SCAN+rVV10 relaxation (20 atoms, 5×5×5 k-mesh, 4 steps): 23 s on 16 vCPUs (Intel Xeon)"}, {"method": "SCAN", "program": "VASP 6.6.1", "values": {"formation energy": -0.203}, "volume_above_measured_percent": 0.0}, {"method": "r²SCAN+rVV10, corrected for spin–orbit coupling", "program": "our DFT code", "structure_from": "r²SCAN+rVV10", "spin_orbit_shift_from": {"formation energy": "r²SCAN+rVV10+SOC in our DFT code", "cohesive energy": "r²SCAN+rVV10+SOC in our DFT code"}, "values": {"formation energy": -0.203}, "vCPU_hours": 0.23, "longest_run": "Our DFT code, r²SCAN+rVV10+SOC single point with density of states (20 atoms, 4×4×4 k-mesh, 8×8×8 k-mesh for the density of states): 51 s on 16 vCPUs (AMD EPYC)"}, {"method": "r²SCAN, corrected for spin–orbit coupling", "program": "our DFT code", "structure_from": "r²SCAN", "spin_orbit_shift_from": {"formation energy": "r²SCAN+SOC in our DFT code", "cohesive energy": "r²SCAN+SOC in our DFT code"}, "values": {"formation energy": -0.162}, "vCPU_hours": 0.11, "longest_run": "Our DFT code, r²SCAN+SOC single point with density of states (20 atoms, 4×4×4 k-mesh, 8×8×8 k-mesh for the density of states): 24 s on 16 vCPUs (AMD EPYC)"}], "hybrid functionals": [{"method": "B3LYP", "program": "our DFT code", "values": {"formation energy": -0.089}, "volume_above_measured_percent": 5.4, "vCPU_hours": 3.1, "longest_run": "Our DFT code, B3LYP relaxation (20 atoms, 3×3×3 k-mesh, 6 steps): 4.8 min on 16 vCPUs (Intel Xeon)"}, {"method": "HSE06", "program": "our DFT code", "values": {"formation energy": -0.275}, "volume_above_measured_percent": -0.4, "vCPU_hours": 3.7, "longest_run": "Our DFT code, HSE06 single point with band energies (20 atoms, 32 k-points, bands at 5 k-points): 4.5 min on 16 vCPUs (Intel Xeon)"}, {"method": "HSE06", "program": "VASP 6.6.1", "values": {"formation energy": -0.27}, "volume_above_measured_percent": -0.8}, {"method": "HSE06+D3", "program": "our DFT code", "values": {"formation energy": -0.395}, "volume_above_measured_percent": -4.5, "vCPU_hours": 3.0, "longest_run": "Our DFT code, HSE06+D3 relaxation (20 atoms, 3×3×3 k-mesh, 6 steps): 5.1 min on 16 vCPUs (AMD EPYC)"}, {"method": "HSEsol", "program": "our DFT code", "values": {"formation energy": -0.311}, "volume_above_measured_percent": -2.8, "vCPU_hours": 6.0, "longest_run": "Our DFT code, HSEsol relaxation (20 atoms, 3×3×3 k-mesh, 5 steps): 7.8 min on 16 vCPUs (Intel Xeon)"}, {"method": "PBE0", "program": "our DFT code", "values": {"formation energy": -0.287}, "volume_above_measured_percent": -0.4, "vCPU_hours": 3.1, "longest_run": "Our DFT code, PBE0 relaxation (20 atoms, 3×3×3 k-mesh, 5 steps): 3.7 min on 16 vCPUs (Intel Xeon)"}, {"method": "r²SCAN0", "program": "our DFT code", "values": {"formation energy": -0.264}, "volume_above_measured_percent": -1.6, "vCPU_hours": 4.4, "longest_run": "Our DFT code, r²SCAN0 single point with band energies (20 atoms, 32 k-points, bands at 6 k-points): 3.4 min on 16 vCPUs (AMD EPYC)"}, {"method": "r²SCANh", "program": "our DFT code", "values": {"formation energy": -0.204}, "volume_above_measured_percent": 0.1, "vCPU_hours": 3.5, "longest_run": "Our DFT code, r²SCANh relaxation (20 atoms, 3×3×3 k-mesh, 5 steps): 2.7 min on 16 vCPUs (Intel Xeon)"}, {"method": "HSE06, corrected for spin–orbit coupling", "program": "our DFT code", "structure_from": "HSE06", "spin_orbit_shift_from": {"formation energy": "r²SCAN+SOC in our DFT code"}, "values": {"formation energy": -0.271}, "vCPU_hours": 0.13, "longest_run": "Our DFT code, r²SCAN+SOC single point with density of states (20 atoms, 4×4×4 k-mesh, 8×8×8 k-mesh for the density of states): 29 s on 16 vCPUs (AMD EPYC)"}]}, "without_a_value": [{"methods": ["revTPSS in VASP"], "why": "Our set-up doesn't run it."}, {"methods": ["r²SCAN-L in VASP"], "why": "Our set-up doesn't run it."}, {"methods": ["AFQMC on cohesion, on r²SCAN in our DFT code"], "why": "Our set-up doesn't run it: As it's set up here, AFQMC walks closed shells at one k-point, so it takes only an insulator without moments, and this crystal isn't one."}, {"methods": ["diffusion Monte Carlo on cohesion, on r²SCAN in our DFT code"], "why": "Our set-up doesn't run it: As it's set up here, diffusion Monte Carlo takes only an insulator without moments, and this crystal isn't one."}, {"methods": ["the RPA on formation and cohesion, on r²SCAN in our DFT code"], "why": "Our set-up doesn't run it: For the cell of this crystal, with 20 atoms in 415 Å³, one of the RPA's runs could outlast the 20 hours on 32 vCPUs that a run is given here. The time also goes by a cell's electrons and its symmetry, and is longer for a metal, a magnet or a narrow gap, which take a finer k-mesh here. That goes by its ground state in r²SCAN, and not by the real crystal."}]}